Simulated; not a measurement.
{"formula": "AsPoBr", "space_group": "P3m1", "property": "electric field gradients and quadrupole couplings", "method": {"name": "r²SCAN+rVV10", "program": "dft", "known_error": "In our tests on 74 crystals, 83 quadrupole couplings of various elements lay typically 10% from the measured ones, and within 25% four times in five, though small ones can be far off."}, "notes": ["The gradients are for atoms at rest. Vzz is the tensor's principal value of largest size. A coupling is the size of eQVzz/h, for the isotope's tabulated quadrupole moment Q (Stone, IAEA, INDC(NDS)-0833, 2021).", "Spin–orbit coupling is left out, which can move the gradients at and beside Po. In our tests it moved some heavy elements' by next to nothing, and Bi's in Bi₂Se₃ by over half.", "We haven't compared a gradient at Po with measurement, so the known error doesn't cover it.", "The remaining notes are on the crystal's structure and ground state.", "Nearly all the compounds of Po from which the hull is built are copies of like elements' compounds, so a missing competing phase is likelier than usual.", "Without spin–orbit coupling, the gap in r²SCAN+rVV10 of a compound of Pb, Bi or Po can be far wider than the real one, as it is in PbTe and Bi₂Te₃.", "With spin–orbit coupling a gap in r²SCAN+rVV10 is usually too narrow, so it needn't be nearer the real one than the gap without."], "values": {"sites": {"As": {"Vzz_1e21_V_per_m2": 1.9, "asymmetry": 0.0, "isotope": "75As", "quadrupole_coupling_size_MHz": 14.3, "highest_NQR_line_MHz": 7.15}, "Po": {"Vzz_1e21_V_per_m2": -10.1, "asymmetry": 0.0}, "Br": {"Vzz_1e21_V_per_m2": 10.4, "asymmetry": 0.0, "Vzz_axis": "along c", "isotope": "79Br", "quadrupole_coupling_size_MHz": 78.0, "highest_NQR_line_MHz": 39.0}}}, "structure": {"cell": {"a": 4.038, "c": 6.196}, "sites": [["As", "1a", 0, 0, 0], ["Po", "1b", "1/3", "2/3", 0.2618], ["Br", "1c", "2/3", "1/3", 0.6943]], "relaxed_in": "r²SCAN+rVV10", "starting_structure": "a guess, made by putting other elements into another crystal's structure, with its cell estimated from like compounds, by learned potentials and a fit to DFT's volumes"}, "ground_state": {"method": "r²SCAN+rVV10", "program": "dft", "energy_above_hull_meV_per_atom": 4, "magnetic_order": "none"}, "notes_on_the_results": {"notes": ["By Löwdin's projections, Br's p orbital along the axis of Vzz holds 1.75 electrons, and the two across it 1.82 each on average. These counts move charge from anions to cations, so they compare only between sites with like neighbours, and to about 0.03 electron. In our tests an imbalance of under 0.2 electron followed the gradient poorly."]}, "run_times": {"this_property": ["r²SCAN+rVV10 single point with electric field gradients (3 atoms, 450 k-points): 17 s on 4 vCPUs (Intel Xeon).", "r²SCAN+rVV10 single point (3 atoms, 450 k-points): 19 s on 4 vCPUs (Intel Xeon).", "Together these used 2.4 vCPU-minutes."]}}